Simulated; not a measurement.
{"formula": "NaB3O5", "space_group": "P2_1/c", "property": "relaxed structure and ground state", "method": {"name": "r²SCAN+D4", "program": "dft", "in_general": "The crystal is relaxed with density functional theory in a plane-wave PAW code, using r²SCAN+D4, with spin. That is r²SCAN, a meta-GGA functional, with the D4 correction for dispersion forces. DFT starts from a learned potential's guess (PET-MAD or PET-OMat) where that lies near the starting structure, and from the starting structure too where the guess goes far. A few collinear magnetic orders are tried wherever a moment survives, and the relaxation keeps the starting symmetry unless such an order lowers it. All this is at 0 K, for perfectly ordered crystals, without zero-point energy, spin–orbit coupling or a Hubbard U. D4 adds an attraction between pairs of atoms, whose strength goes by their elements, their numbers of neighbours and their estimated charges, and a term for triples. For many elements the pairs' strength can change abruptly with the number of neighbours, which put steps of up to 40 meV per atom in the energies of their measured crystals as we scaled the cells. Such steps turned up with Be, Na, Mg, K, Ca, Cr, Mn, Fe, Co, Ni, Rb, Sr, Tc, Ru, Pd, In, Sn, Cs, Ba, Eu, Re, Os, Tl and Pb, though seldom with some of them. Smaller ones, of up to about 7 meV per atom, also turned up with some of the other elements, most often Mo and W."}, "notes": ["The dispersion term of r²SCAN+D4 can change abruptly with an atom's number of neighbours. As we scaled measured crystals' cells, this put steps of up to 18 meV per atom in the energies of some with Na. We didn't check this crystal or its elements' references for such a step. One could make its cell and energy wrong."], "structure": {"cell": {"a": 8.825, "b": 11.078, "c": 12.043, "beta": 90.05}, "sites": [["Na", "4e", 0.0648, 0.1665, 0.2115], ["Na", "4e", 0.3884, 0.0908, 0.0772], ["Na", "4e", 0.4066, 0.6297, 0.0619], ["B", "4e", 0.0149, 0.2213, 0.9156], ["B", "4e", 0.1432, 0.6021, 0.4637], ["B", "4e", 0.2064, 0.6185, 0.6639], ["B", "4e", 0.2498, 0.1578, 0.4625], ["B", "4e", 0.2764, 0.1156, 0.6738], ["B", "4e", 0.2933, 0.5384, 0.8452], ["B", "4e", 0.3239, 0.5435, 0.3101], ["B", "4e", 0.3604, 0.1671, 0.8584], ["B", "4e", 0.3652, 0.7398, 0.7867], ["O", "4e", 0.0147, 0.6736, 0.4797], ["O", "4e", 0.0588, 0.6773, 0.6753], ["O", "4e", 0.114, 0.187, 0.4004], ["O", "4e", 0.173, 0.5738, 0.3565], ["O", "4e", 0.2251, 0.5184, 0.7451], ["O", "4e", 0.2201, 0.1621, 0.5798], ["O", "4e", 0.2276, 0.5676, 0.5526], ["O", "4e", 0.3025, 0.5031, 0.1947], ["O", "4e", 0.3136, 0.0407, 0.4295], ["O", "4e", 0.3039, 0.2013, 0.7564], ["O", "4e", 0.3217, 0.7131, 0.6817], ["O", "4e", 0.355, 0.6524, 0.8688], ["O", "4e", 0.3703, 0.2519, 0.4427], ["O", "4e", 0.3992, 0.0497, 0.8775], ["O", "4e", 0.4208, 0.6499, 0.3143]], "relaxed_in": "r²SCAN+D4", "starting_structure": "a measured one from the Crystallography Open Database", "before_relaxation": {"space_group": "P2_1/c", "cell": {"a": 8.99, "b": 11.033, "c": 12.107, "beta": 90.5}, "sites": [["Na", "4e", 0.0594, 0.161, 0.2141], ["Na", "4e", 0.3858, 0.0949, 0.0805], ["Na", "4e", 0.3992, 0.63, 0.0638], ["B", "4e", 0.0154, 0.2197, 0.9165], ["B", "4e", 0.1452, 0.6018, 0.4649], ["B", "4e", 0.2049, 0.6195, 0.6643], ["B", "4e", 0.2488, 0.1577, 0.4641], ["B", "4e", 0.2773, 0.1189, 0.6741], ["B", "4e", 0.286, 0.5403, 0.8471], ["B", "4e", 0.3214, 0.5399, 0.3115], ["B", "4e", 0.3603, 0.1726, 0.8572], ["B", "4e", 0.3601, 0.7412, 0.7882], ["O", "4e", 0.0177, 0.6729, 0.4795], ["O", "4e", 0.0598, 0.6797, 0.6742], ["O", "4e", 0.1157, 0.1913, 0.4008], ["O", "4e", 0.1735, 0.5718, 0.3593], ["O", "4e", 0.221, 0.5198, 0.7472], ["O", "4e", 0.2231, 0.1664, 0.5803], ["O", "4e", 0.2273, 0.5677, 0.5546], ["O", "4e", 0.2973, 0.5009, 0.1969], ["O", "4e", 0.3031, 0.0365, 0.4326], ["O", "4e", 0.3084, 0.2056, 0.7545], ["O", "4e", 0.3193, 0.7147, 0.6837], ["O", "4e", 0.3477, 0.6555, 0.8709], ["O", "4e", 0.3723, 0.2457, 0.4408], ["O", "4e", 0.3953, 0.0541, 0.8796], ["O", "4e", 0.4169, 0.6472, 0.3163]]}}, "values": {"volume_Å3_per_atom": 10.9, "density_g_per_cm3": 2.29, "formation_energy_eV_per_atom": -2.566, "band_gap_eV": 6.01, "least_direct_gap_eV": 6.01, "magnetic_order": "none"}, "measured": ["The calculation began from the structure of COD 2107353 (Krogh-Moe, Acta Crystallographica Section B, 1972)."], "notes_on_the_results": {"notes": ["Relaxed NaB₃O₅: space group P2_1/c, 108 atoms in the primitive cell, 10.90 Å³ per atom, 2.29 g/cm³", "Neighbours: Na1 has 7 O at 2.33 to 2.83 Å. Na2 and Na3 have 6 O at 2.23 to 2.76 Å [1 more O at 3.05 to 3.11 Å]. B1, B2, B5, B6, B8 and B9 have 3 O at 1.34 to 1.40 Å. B3, B4 and B7 have 4 O at 1.44 to 1.51 Å. O1, O2, O3, O4, O7, O8, O11, O12 and O15 have 2 B at 1.35 to 1.48 Å (119 to 129° apart) and 1 Na at 2.23 to 2.48 Å. O5, O9 and O14 have 2 B at 1.35 to 1.49 Å (118 to 136° apart) and 2 Na at 2.45 to 2.76 Å. O6 and O10 have 2 B at 1.34 to 1.44 Å (121 to 139° apart) and 1 Na at 2.62 to 2.83 Å. O13 has 2 B at 1.36 and 1.51 Å (122° apart) and 2 Na at 2.38 and 2.39 Å. The shortest Na–B distance is 2.78 Å and Na–Na 3.37 Å.", "Formation energy: −2.566 eV per atom, from bcc Na (space group Im-3m), α-rhombohedral B (space group R-3m) and O₂ molecules.", "Magnetism: no moments survive from a start with parallel spins.", "Band gap (r²SCAN+D4): 6.01 eV, direct, at Γ."]}, "run_times": {"this_calculation": ["The learned potential PET-MAD, first guess at the structure, which DFT may not use (108 atoms): 37 s on 4 vCPUs (Intel Xeon).", "r²SCAN+D4 single point, 2 runs (108 atoms): 25 s (12 k-points, spin-polarised) and 39 s (36 k-points) on 16 vCPUs.", "r²SCAN+D4 relaxation (108 atoms, 12 k-points, 7 steps): 49 s on 16 vCPUs (Intel Xeon).", "r²SCAN+D4 single point with band energies, 2 runs (108 atoms, 12 k-points): 15 s (bands at 5 k-points) and 87 s (bands at 56 k-points) on 16 vCPUs (AMD EPYC).", "Together these used 60 vCPU-minutes."]}}